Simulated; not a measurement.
{"formula": "Ca5Au2Ga", "space_group": "I4/mcm", "property": "Mössbauer parameters", "of": {"nucleus": "197Au"}, "method": {"name": "r²SCAN", "program": "dft", "known_error": "Those of linear gold(I) were 11 to 38% too small, and those of square-planar gold(III) up to 1.9 mm/s off, most of all where the measured one is near zero."}, "notes": ["Spin–orbit coupling is left out, which can move the gradients at and beside Au. In our tests it moved some heavy elements' by next to nothing, and Bi's in Bi₂Se₃ by over half.", "The line was fitted to shifts from −1.47 to +2.45 mm/s, so one outside that range may be further off."], "values": {"sites": {"Au": {"isomer_shift_mm_per_s": null, "quadrupole_splitting_mm_per_s": -1.65, "Vzz_1e21_V_per_m2": -15.5, "asymmetry": 0.06, "Vzz_axis": "at right angles to c (towards a neighbouring Au)"}}}, "structure": {"cell": {"a": 7.898, "c": 14.493}, "sites": [["Ca", "4c", 0, 0, 0], ["Ca", "16l", 0.1708, 0.6708, 0.1433], ["Au", "8h", 0.3723, 0.8723, 0], ["Ga", "4a", 0, 0, 0.25]], "relaxed_in": "r²SCAN", "starting_structure": "a calculated one from the Alexandria database"}, "ground_state": {"method": "r²SCAN", "program": "dft", "energy_above_hull_meV_per_atom": 0, "magnetic_order": "none"}, "notes_on_the_results": {"notes": ["The parameters are for atoms at rest. Velocities are for the γ ray of 77.3 keV. The splitting has the sign of eQVzz, for the ground level's tabulated quadrupole moment Q of +547 mb (Stone, IAEA, INDC(NDS)-0833, 2021).", "At Au the isomer shift comes out as +6.98 mm/s.", "By Löwdin's projections in the DFT code, Au's d orbitals hold 9.69 electrons, and dxy + dx²−y² − (dxz + dyz)/2 − dz² is 0.00, with z along the axis of Vzz. These counts move charge from anions to cations, so they compare only between sites with like neighbours, and to about 0.03 electron. A positive imbalance makes Vzz more positive, but uneven p orbitals, which aren't counted, often outweigh it.", "The isomer shift is against a source in Pt, from the density at the nucleus by a straight line that is fitted to the measured shifts of 12 sites. It misses those by nearly a fifth of their range, so the shift isn't given as a value."]}, "run_times": {"this_property": ["r²SCAN single point with electric field gradients (16 atoms, 432 k-points): 43 s on 4 vCPUs (Intel Xeon).", "r²SCAN single point with electric field gradients on a coarser k-mesh as a check (16 atoms, 200 k-points): 69 s on 4 vCPUs (Intel Xeon).", "r²SCAN single point (16 atoms, 200 k-points): 45 s on 4 vCPUs (AMD EPYC).", "Together these used 10 vCPU-minutes."]}}